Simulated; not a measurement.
{"formula": "CrRh6Ga5", "space_group": "Cmmm", "property": "relaxed structure and formation energy", "method": {"name": "r²SCAN", "program": "dft", "known_error": "On magnetic metals in our tests, it missed measured formation enthalpies by 0.08 eV per atom and volumes by 2% on average. Its competing phases and elements may have used any of our builds. Put on one zero, their energies agreed within 0.13 meV per atom in nine of ten, but about one magnetic run in fifty ended in another state."}, "notes": ["A learned potential took the relaxation's first steps, and DFT finished it. No distortion of lower symmetry was looked for, except any that an order of spins or orbitals brings, so the crystal may be unstable against one.", "The hull is built from a list of measured and predicted phases of these elements, in the same method. Most of those were relaxed by a learned potential and then loosely by DFT, which in a few left the potential's cell as it was.", "In our tests the cohesive energies of 22 transition metals missed by 0.4 eV per atom on average, and a compound carries its elements' errors in proportion.", "The states at the Fermi level are averaged over about 0.1 eV.", "A label such as Rh1 counts that element's sites, in the structure's order.", "The formation energy is relative to antiferromagnetic bcc Cr, fcc Rh and α-Ga.", "Our list of phases has no other structure of this formula, so none was compared.", "r²SCAN puts the magnetic metals Cr, Fe and Co too low in energy beside many of their compounds, so one that has been made can seem unstable, most of all where that element is among its competing phases. In our tests, the formation energies of CoSb, Co₂P, Zr₂Co, HfCo₂, FeGe, FeSi and Cr₃Si lay about 0.1 to 0.2 eV per atom above measured ones, but those of Pt's alloys with Cr or Fe (CrPt₃, FePt, FePt₃ and Fe₃Pt) lay about as far below.", "r²SCAN can give a metal moments that are too large, or that the real one lacks, and can choose the wrong order."], "values": {"formation_energy_eV_per_atom": -0.668, "energy_above_hull_meV_per_atom": 0, "cohesive_energy_eV_per_atom": 4.86, "band_gap_eV": 0.0, "states_at_fermi_level_per_eV_per_atom": 0.4, "unenhanced_sommerfeld_coefficient_mJ_per_K2_per_mol_of_atoms": 0.93, "density_g_per_cm3": 10.38, "volume_Å3_per_atom": 13.58, "magnetic_order": "antiferromagnetic", "kind_of_order_is_decided_in_this_method": true, "net_moment_μB_per_formula_unit": 0.0, "dimensions_of_bonding": 3, "is_polar": false, "nearest_neighbours_Å": {"Rh–Ga": 2.57, "Cr–Rh": 2.63}, "neighbours": {"Cr": "8 Rh (4 at 2.63 and 4 at 2.64 Å) and 6 Ga (4 at 2.96 and 2 at 3.00 Å)", "Rh1": "6 Ga (4 at 2.57 and 2 at 2.58 Å), 2 Cr at 2.63 Å and 6 Rh (1 at 2.91, 4 at 3.03 and 1 at 3.09 Å)", "Rh2": "7 Ga at 2.57 to 2.64 Å, 1 Cr at 2.64 Å and 6 Rh at 2.96 to 3.03 Å", "Ga1": "8 Rh (4 at 2.58 and 4 at 2.63 Å), 2 Cr at 3.00 Å and 4 Ga at 3.00 Å", "Ga2": "8 Rh (2 at 2.57, 4 at 2.61 and 2 at 2.64 Å), 2 Cr at 2.96 Å and 2 Ga at 3.00 Å", "Ga3": "8 Rh (4 at 2.57 and 4 at 2.60 Å) and 6 Ga (4 at 3.00 and 2 at 3.02 Å)"}, "lowest_mixture_of_other_formulas": [{"formula": "CrRh4Ga3", "space_group": "R-3m", "share_of_atoms": 0.667, "formation_energy_eV_per_atom": -0.633, "structure_is_by_analogy": true}, {"formula": "RhGa", "space_group": "Pm-3m", "share_of_atoms": 0.333, "formation_energy_eV_per_atom": -0.727, "structure_is_from": "the Materials Project"}], "energy_above_that_mixture_meV_per_atom": -4}, "structure": {"cell": {"a": 4.254, "b": 12.76, "c": 6.003}, "sites": [["Cr", "2a", 0, 0, 0], ["Rh", "4l", 0, 0.5, 0.2572], ["Rh", "8n", 0, 0.1696, 0.2518], ["Ga", "2d", 0, 0, 0.5], ["Ga", "4i", 0, 0.3387, 0], ["Ga", "4j", 0, 0.334, 0.5]], "relaxed_in": "r²SCAN", "before_relaxation": {"source": "a calculated one from the Alexandria database", "space_group": "Cmmm", "cell": {"a": 4.295, "b": 12.876, "c": 6.07}, "sites": [["Cr", "2a", 0, 0, 0], ["Rh", "4l", 0, 0.5, 0.2573], ["Rh", "8n", 0, 0.1692, 0.2512], ["Ga", "2d", 0, 0, 0.5], ["Ga", "4i", 0, 0.3393, 0], ["Ga", "4j", 0, 0.3341, 0.5]]}}, "notes_on_the_results": {"notes": ["The relaxed crystal is itself among the listed phases, one from Alexandria."]}, "run_times": {"relaxation_and_ground_state": ["The learned potential PET-OMat, first guess at the structure, which DFT may not use (12 atoms): 11 s on 4 vCPUs (Intel Xeon).", "r²SCAN single point, 14 runs (spin-polarised): from 14 s (12 atoms, 72 k-points) to 4.1 min (48 atoms, 80 k-points, light settings) on 4 vCPUs, summing to 16 min.", "r²SCAN single point (12 atoms, 540 k-points, spin-polarised): 10 s on 16 vCPUs (AMD EPYC).", "r²SCAN relaxation (12 atoms, 216 k-points, spin-polarised, 6 steps): 4 s on one H100 GPU.", "r²SCAN relaxation (24 atoms, 108 k-points, spin-polarised, 5 steps): 55 s on 4 vCPUs (AMD EPYC 9R45).", "r²SCAN single point with band energies (24 atoms, 288 k-points, bands at 124 k-points, spin-polarised): 50 s on 16 vCPUs (AMD EPYC).", "Together these used 85 vCPU-minutes and 4 s of an H100."]}}